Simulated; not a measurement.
{"formula": "Cs3BaMn2F9", "space_group": "P-3m1", "property": "magnetic ordering temperature, exchange couplings and magnons", "method": {"name": "r²SCAN+U (U = 1.7 eV on Mn) fit to collinear orders' energies, with a classical Monte Carlo", "program": "The DFT code and UppASD 6.0.2", "known_error": "On oxides and fluorides with a U it was mostly too low, and came within a quarter of the measured ordering temperature for 7 of 9 in our first test but only 1 of 11 in a second, where it gave 0.1 to 2 times the measured one, and it was far too high for a ferromagnetic iodide."}, "notes": ["The couplings are from the energies of collinear orders, with the relaxed crystal held. 12 runs were made, in cells of up to 30 atoms. The k-meshes have 18 to 36 points.", "The Curie–Weiss temperature is much rougher than an ordering temperature, and can have the wrong sign where couplings compete.", "A coupling's neighbours are the number of such pairs that an atom of its first site has, on average.", "With the same couplings, quantum spins S would have mean-field and Curie–Weiss temperatures (S + 1)/S times as large as these classical ones.", "With a U the couplings and magnons may still be too strong. Classical spins order too low, which can hide that in the temperature.", "The remaining notes are on the crystal's structure and ground state.", "In our tests on five chlorides and bromides, the gap in r²SCAN with a U was up to 1.5 eV too narrow. We have tested no fluoride, whose gap may be several eV too narrow.", "r²SCAN+U can choose the wrong magnetic order, or give one to a crystal that really has none."], "caution": "Some of these results are doubtful; see the notes after them.", "values": {"neel_temperature_K": 12, "mean_field_temperature_K": 32, "curie_weiss_temperature_K": -32, "model_keeps_the_order": true, "magnon_bandwidth_meV": 3.3, "fastest_magnon_speed_km_per_s": 1.3, "mean_spins_with_what_they_induce_μB": {"Mn": 5.0}, "chief_couplings": [{"pair": "Mn–Mn", "distance_Å": 4.38, "neighbours": 3, "spins": "opposed", "J_meV": -2.79}]}, "structure": {"cell": {"a": 6.388, "c": 7.986}, "sites": [["Cs", "1a", 0, 0, 0], ["Cs", "2d", "1/3", "2/3", 0.3169], ["Ba", "1b", 0, 0, 0.5], ["Mn", "2d", "1/3", "2/3", 0.8519], ["F", "3e", 0.5, 0, 0], ["F", "6i", 0.1807, 0.8193, 0.6946]], "relaxed_in": "r²SCAN+U (U = 1.7 eV on Mn)", "starting_structure": "a calculated one from the Alexandria database"}, "ground_state": {"method": "r²SCAN+U", "program": "dft", "energy_above_hull_meV_per_atom": 33, "magnetic_order": "antiferromagnetic"}, "notes_on_the_results": {"notes": ["They are fitted to E = −Σ J e·e over pairs of unit vectors, so a positive J favours parallel spins. There are 5 couplings, out to 8.0 Å, which take in those of longer bonds. Of the couplings, 4 are too small to tell from none, and taken as none. The fit misses the energies by 0.07 meV per spin, where those energies span 8.5 meV per spin.", "All of one atom's couplings add up to: Mn +8.37 meV. In such a sum each counts as positive where it favours this order. In the model, parallel spins lie 8.4 meV per spin above this order, with the structure held.", "In the model this order is stable against every small turn, so no spiral, canting or other order lies lower.", "In one direction its order has next to no stiffness, since its layers or chains are hardly coupled or since couplings cancel, and a lone layer or chain of such spins never quite orders. So the Monte Carlo's figure is only an estimate: the temperature at which the order spreads across the finite sample that was simulated, or across one of its layers. Whether and where the real crystal orders would depend on its anisotropy and on quantum fluctuations, which are left out.", "The magnons are from linear spin-wave theory without anisotropy. The long waves' speed in the slowest direction couldn't be settled.", "The remaining notes are on the crystal's structure and ground state.", "In rougher runs, whose k-points may differ, another magnetic order lies only 2.8 meV per Mn above the one that is given, and has a gap in r²SCAN+U that is about 0.4 eV narrower."]}, "run_times": {"this_property": ["r²SCAN+U single point, 2 runs (15 atoms, 36 k-points, spin-polarised): 13 to 17 s each on 4 vCPUs (Intel Xeon).", "r²SCAN+U single point, 10 runs (30 atoms, spin-polarised): from 11 s to 16 s (both of those: 18 k-points) on 16 vCPUs (Intel Xeon), summing to 2.2 min.", "UppASD, classical Heisenberg Monte Carlo temperature scan with the model's ground state and spin waves (2 spins and 3 couplings per cell, supercells of some thousands of spins): 21 s on 16 vCPUs (Intel Xeon).", "Together these used 43 vCPU-minutes."]}}